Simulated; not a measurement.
{"formula": "BeCrCm3S7", "space_group": "P6_3", "property": "electric field gradients and quadrupole couplings", "method": {"name": "r²SCAN", "program": "dft", "known_error": "In our tests on 74 crystals, none a known magnet or with a U, 83 quadrupole couplings lay typically 10% from the measured ones, but small ones can be far off, and in four salts with nearly degenerate d orbitals Fe's Mössbauer splittings were mostly 1.6 to 3 times too large."}, "notes": ["The gradients are for atoms at rest. Vzz is the tensor's principal value of largest size. A coupling is the size of eQVzz/h, for the isotope's tabulated quadrupole moment Q (Stone, IAEA, INDC(NDS)-0833, 2021). A site's number counts its element's sites in the structure's order.", "Spin–orbit coupling is left out, which can move the gradients at and beside Cm. In our tests it moved some heavy elements' by next to nothing, and Bi's in Bi₂Se₃ by over half.", "The gradients are those of the magnetic state, whose order, uneven filling of the orbitals or slight distortion can give a site a gradient or an asymmetry that the structure's symmetry forbids. Where it makes a site's atoms differ, the largest is given. An NQR line leaves out the hyperfine field of that order, which would split it.", "The remaining notes are on the crystal's structure and ground state.", "Nearly all the compounds of Cm from which the hull is built are copies of like elements' compounds, so a missing competing phase is likelier than usual.", "With spin–orbit coupling a gap in r²SCAN is usually too narrow, so it needn't be nearer the real one than the gap without.", "r²SCAN can choose the wrong magnetic order, or give one to a crystal that really has none."], "caution": "Some of these results are doubtful; see the notes after them.", "structure": {"cell": {"a": 9.758, "c": 6.044}, "sites": [["Be", "2b", "1/3", "2/3", 0], ["Cr", "2a", 0, 0, 0.0914], ["Cm", "6c", 0.1514, 0.7586, 0.4134], ["S", "2b", "1/3", "2/3", 0.6517], ["S", "6c", 0.0903, 0.8673, 0.8356], ["S", "6c", 0.1036, 0.5226, 0.131]], "relaxed_in": "r²SCAN", "starting_structure": "a guess, made by putting other elements into another crystal's structure, with its cell estimated from like compounds, by learned potentials and a fit to DFT's volumes"}, "values": {"sites": {"Be": {"Vzz_1e21_V_per_m2": 0.084, "asymmetry": 0.02, "isotope": "9Be", "quadrupole_coupling_size_MHz": 0.108, "highest_NQR_line_MHz": 0.054}, "Cr": {"Vzz_1e21_V_per_m2": -1.09, "asymmetry": 0.01, "isotope": "53Cr", "quadrupole_coupling_size_MHz": 3.95, "highest_NQR_line_MHz": 1.98}, "Cm": {"Vzz_1e21_V_per_m2": null}, "S1": {"Vzz_1e21_V_per_m2": 2.08, "asymmetry": 0.01, "Vzz_axis": "along c (towards a neighbouring Be)", "isotope": "33S", "quadrupole_coupling_size_MHz": 3.49, "highest_NQR_line_MHz": 1.74}, "S2": {"Vzz_1e21_V_per_m2": -4.13, "asymmetry": 0.22, "Vzz_axis": "at right angles to c", "isotope": "33S", "quadrupole_coupling_size_MHz": 6.92, "highest_NQR_line_MHz": 3.49}, "S3": {"Vzz_1e21_V_per_m2": 1.88, "asymmetry": 0.6, "isotope": "33S", "quadrupole_coupling_size_MHz": 3.16, "highest_NQR_line_MHz": 1.67}}}, "ground_state": {"method": "r²SCAN", "program": "dft", "energy_above_hull_meV_per_atom": 32, "magnetic_order": "antiferromagnetic"}, "notes_on_the_results": {"notes": ["In 10²¹ V/m², Vzz comes out as +20.2 (asymmetry 0.96) at Cm. That isn't given as a value, since the f shell may be partly filled, and this calculation can't be relied on for which of its orbitals are filled.", "By Löwdin's projections, S1's p orbital along the axis of Vzz holds 1.48 electrons, and the two across it 1.57 each on average; S2's p orbital along the axis of Vzz holds 1.61 electrons, and the two across it 1.54 each on average; S3's p orbital along the axis of Vzz holds 1.52 electrons, and the two across it 1.56 each on average. These counts move charge from anions to cations, so they compare only between sites with like neighbours, and to about 0.03 electron. In our tests an imbalance of under 0.2 electron followed the gradient poorly.", "Where the asymmetry is near 1, Vzz's sign and axis say little.", "The remaining notes are on the crystal's structure and ground state.", "The ground state's band edges weren't searched for again with spin–orbit coupling, so its gap with that may be too wide.", "Without a U, the gap in r²SCAN of a compound with moments on an open d shell can be several times too narrow."]}, "run_times": {"this_property": ["r²SCAN single point with electric field gradients (48 atoms, 48 k-points, spin-polarised): 4.5 min on 16 vCPUs (Intel Xeon).", "r²SCAN single point (48 atoms, 48 k-points, spin-polarised): 5.8 min on 16 vCPUs (Intel Xeon).", "Together these used 2.8 vCPU-hours."]}}